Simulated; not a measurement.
{"formula": "BaAu2SnGe", "space_group": "P4/nmm", "property": "relaxed structure and formation energy", "method": {"name": "r²SCAN", "program": "our DFT code", "known_error": "On alloys and other crystals with few anions or none in our tests, it missed measured formation enthalpies by 0.05 eV per atom and volumes by 1.5% on average. Its competing phases and elements may have used any of our builds. Put on one zero, their energies agreed within 0.13 meV per atom in nine of ten, but about one magnetic run in fifty ended in another state."}, "notes": ["A learned potential took the relaxation's first steps, and DFT finished it. No distortion of lower symmetry was looked for, except any that an order of spins or orbitals brings, so the crystal may be unstable against one.", "The values with spin–orbit coupling rest on a further run, with no atom moved. All the others leave it out. In our tests on six compounds, our DFT code and VASP differed by 0.01 eV per atom on average in the coupling's effect on the formation energy.", "The hull is built from a list of measured and predicted phases of these elements, in the same method. Most of those were relaxed by a learned potential and then loosely by DFT, which in a few left the potential's cell as it was.", "In our tests the cohesive energies of 22 transition metals missed by 0.4 eV per atom on average, and a compound carries its elements' errors in proportion.", "The states at the Fermi level are averaged over about 0.1 eV.", "A label such as Au1 counts that element's sites, in the structure's order.", "The formation energy is relative to bcc Ba, fcc Au, grey Sn and diamond Ge.", "Our list of phases has no other structure of this formula, so none was compared.", "r²SCAN puts grey tin, the reference for Sn, about 0.1 eV per atom too far below white tin, the metal (against the real difference in Mehl et al., arXiv:2010.07168). So a metal's formation energy can be about 0.1 eV too high for each Sn atom, as our fit to measured intermetallics also finds, with a wide scatter. That changes its energy above the hull only where elemental Sn is a competing phase."], "structure": {"origin_choice": 2, "cell": {"a": 4.764, "c": 10.833}, "sites": [["Ba", "2c", 0.25, 0.25, 0.2575], ["Au", "2a", 0.75, 0.25, 0], ["Au", "2c", 0.25, 0.25, 0.6088], ["Sn", "2c", 0.25, 0.25, 0.8673], ["Ge", "2b", 0.75, 0.25, 0.5]], "relaxed_in": "r²SCAN", "before_relaxation": {"source": "a calculated one from the Open Quantum Materials Database", "space_group": "P4/nmm", "origin_choice": 2, "cell": {"a": 4.804, "c": 10.96}, "sites": [["Ba", "2c", 0.25, 0.25, 0.257], ["Au", "2a", 0.75, 0.25, 0], ["Au", "2c", 0.25, 0.25, 0.6099], ["Sn", "2c", 0.25, 0.25, 0.866], ["Ge", "2b", 0.75, 0.25, 0.5]]}}, "values": {"formation_energy_eV_per_atom": -0.58, "energy_above_hull_meV_per_atom": 7, "cohesive_energy_eV_per_atom": 3.78, "band_gap_eV": 0.0, "states_at_fermi_level_per_eV_per_atom": 0.45, "unenhanced_sommerfeld_coefficient_mJ_per_K2_per_mol_of_atoms": 1.05, "density_g_per_cm3": 9.76, "volume_Å3_per_atom": 24.58, "magnetic_order": "none", "formation_energy_with_spin_orbit_eV_per_atom": -0.592, "band_gap_with_spin_orbit_eV": 0.0, "states_at_fermi_level_with_spin_orbit_per_eV_per_atom": 0.44, "dimensions_of_bonding": 3, "is_polar": false, "nearest_neighbours_Å": {"Au–Ge": 2.66, "Au–Sn": 2.78, "Ba–Ge": 3.55}, "neighbours": {"Ba": "4 Ge at 3.55 Å, 4 Sn at 3.63 Å and 9 Au (8 at 3.67 and 1 at 3.81 Å) [1 more Sn at 4.23 Å]", "Au1": "4 Sn at 2.78 Å, 4 Au at 3.37 Å and 4 Ba at 3.67 Å", "Au2": "4 Ge at 2.66 Å, 1 Sn at 2.80 Å and 5 Ba (4 at 3.67 and 1 at 3.81 Å)", "Sn": "5 Au (4 at 2.78 and 1 at 2.80 Å) and 4 Ba at 3.63 Å [1 more Ba at 4.23 Å]", "Ge": "4 Au at 2.66 Å, 4 Ge at 3.37 Å and 4 Ba at 3.55 Å"}, "lowest_mixture_of_other_formulas": [{"formula": "BaAu2Sn2", "space_group": "P4/nmm", "share_of_atoms": 0.5, "formation_energy_eV_per_atom": -0.641}, {"formula": "BaAu3Ge", "space_group": "P4/nmm", "share_of_atoms": 0.289, "formation_energy_eV_per_atom": -0.582, "structure_is_by_analogy": true}, {"formula": "Ba4Au3Ge20", "space_group": "Pm-3n", "share_of_atoms": 0.152, "formation_energy_eV_per_atom": -0.365, "structure_is_from": "the Materials Project"}, {"formula": "Ba2AuGe3", "space_group": "Fmmm", "share_of_atoms": 0.059, "formation_energy_eV_per_atom": -0.731, "structure_is_from": "OQMD"}], "energy_above_that_mixture_meV_per_atom": 7}, "notes_on_the_results": {"notes": ["The relaxed crystal is itself among the listed phases, one from OQMD.", "No lower state came from starting with parallel spins."]}, "run_times": {"relaxation_and_ground_state": ["The learned potential PET-MAD, first guess at the structure, which DFT may not use (10 atoms): 12 s on 4 vCPUs (AMD EPYC).", "Our DFT code, r²SCAN single point, 5 runs (10 atoms): from 9 s (128 k-points, light settings) to 18 s (384 k-points) on 4 vCPUs (AMD EPYC), summing to 66 s.", "Our DFT code, r²SCAN relaxation (10 atoms, 192 k-points, 5 steps): 10 s on 16 vCPUs (AMD EPYC).", "Our DFT code, r²SCAN single point with band energies (10 atoms, 192 k-points, bands at 101 k-points): 15 s on 16 vCPUs (AMD EPYC).", "Our DFT code, r²SCAN single point with density of states (10 atoms, 72 k-points, 576-point k-mesh for the density of states): 18 s on 4 vCPUs (AMD EPYC).", "Our DFT code, r²SCAN+SOC single point with density of states (10 atoms, 72 k-points, 576-point k-mesh for the density of states): 26 s on 16 vCPUs (AMD EPYC).", "Together these used 20 vCPU-minutes."]}}